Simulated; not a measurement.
{"formula": "La6N3SeS2", "space_group": "C2/m", "property": "surface energy and work function", "of": {"face": "(1 0 0)", "terminations": ["La, with NS at 0.13 Å beneath it as cut", "La, with NSe at 0.15 Å beneath it as cut"]}, "method": {"name": "r²SCAN on a slab", "program": "dft", "known_error": "In our r²SCAN tests, work functions were 0.2 eV too low on average and up to 0.7 (37 faces of 16 crystals), and five elements' mean surface energies within 21% of measurement; compounds' are untested."}, "notes": ["The surface stress is rough: in our test on one face of a metal, it went from 0.8 to 1.9 N/m with the mesh and the thickness.", "The cut breaks 18.9 La–La (3.63 to 3.96 Å), 6.3 La–N (2.68 to 2.69 Å), 3.2 La–S (2.99 Å) and 3.2 La–Se (3.02 Å) bonds per nm², for the two new faces together.", "The slab's two sides differ, so its energy and stress are their means, and any pair of numbers is in the order of the terminations.", "The slab is bare and stoichiometric. A learned potential (PET-OMat) chose its cut and starting positions, from which r²SCAN relaxed it, with its middle held. A reconstruction may have been missed, and no other thickness was tried."], "structure": {"cell": {"a": 17.581, "b": 3.905, "c": 8.114, "beta": 106.37}, "sites": [["La", "4i", 0.1592, 0, 0.1034], ["La", "4i", 0.1776, 0, 0.5643], ["La", "4i", 0.4911, 0, 0.7777], ["N", "2a", 0, 0, 0], ["N", "4i", 0.3322, 0, 0.6689], ["Se", "2c", 0, 0, 0.5], ["S", "4i", 0.3335, 0, 0.1672]], "relaxed_in": "r²SCAN", "starting_structure": "a calculated one from the Alexandria database", "slab": {"atoms": 24, "thickness_A": 16.9, "surface_cell": {"a": 3.9, "b": 8.11, "gamma": 90.0}}}, "values": {"mean_surface_energy_J_per_m2": 0.61, "work_function_eV": [1.86, 2.16], "mean_tensile_surface_stress_averaged_over_directions_N_per_m": 1.5, "outer_atoms_move_out_from_slab_middle_A": [{"La": -0.13}, {"La": -0.16}]}, "ground_state": {"method": "r²SCAN", "program": "dft", "energy_above_hull_meV_per_atom": 17, "magnetic_order": "none"}, "notes_on_the_results": {"notes": ["Another cut of this face gives 0.7 J/m²."]}, "run_times": {"this_property": ["The learned potential PET-OMat, first guess at the structure, which DFT may not use (12 atoms): 11 s on 4 vCPUs (AMD EPYC).", "The learned potential PET-OMat, screening and relaxations of candidate slabs, 3 runs (at most 112 atoms): from 37 s (1 face) to 3.9 min (16 faces) on 16 vCPUs, summing to 5.4 min.", "r²SCAN relaxation in a fixed cell, 6 runs (cell with vacuum, 6 steps): from 35 s (24 atoms, 50 k-points) to 2.4 min (48 atoms, 16 k-points) on 16 vCPUs, summing to 7.5 min.", "r²SCAN single point, 10 runs: from 25 s (12 atoms, 720 k-points) to 2.2 min (48 atoms, 42 k-points, cell with vacuum) on 16 vCPUs, summing to 12 min.", "Together these used 6.5 vCPU-hours.", "These runs were for 6 cuts of its faces together."]}}